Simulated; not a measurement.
{"formula": "Mn(PO4)F", "space_group": "P-1", "property": "band gap and magnetic moments under pressure", "method": {"name": "r²SCAN+U (U = 1.7 eV on Mn), from cells of slightly less and more volume with the shape and atoms relaxed, at 0 K", "program": "dft", "known_error": "In our tests of r²SCAN on nine mostly stiff crystals without moments, the gap's dE/d ln V was on average 1.0 eV from the measured one and its dE/dP 7 meV per GPa, though a soft crystal's error per GPa can be many times that, and those tests say nothing of a magnet's slopes."}, "notes": ["The remaining notes are on the crystal's structure and ground state.", "In our tests on oxides, the gap in r²SCAN with a U missed measured ones by 0.5 eV on average, and was about as often too wide as too narrow.", "r²SCAN+U can choose the wrong magnetic order, or give one to a crystal that really has none."], "caution": "Some of these results are doubtful; see the notes after them.", "structure": {"cell": {"a": 5.014, "b": 5.062, "c": 7.04, "alpha": 109.58, "beta": 106.96, "gamma": 97.06}, "sites": [["Mn", "1a", 0, 0, 0], ["Mn", "1h", 0.5, 0.5, 0.5], ["P", "2i", 0.0599, 0.3805, 0.7364], ["O", "2i", 0.1458, 0.1658, 0.8395], ["O", "2i", 0.1617, 0.6906, 0.9088], ["O", "2i", 0.2051, 0.3467, 0.569], ["O", "2i", 0.2687, 0.7052, 0.3782], ["F", "2i", 0.3537, 0.183, 0.2323]], "relaxed_in": "r²SCAN+U (U = 1.7 eV on Mn)", "starting_structure": "a calculated one from the Materials Project"}, "values": {"gap_slope_with_pressure_meV_per_GPa": null, "gap_slope_with_log_volume_eV": null, "least_direct_gap_slope_with_log_volume_eV": null, "log_moment_slope_with_log_volume": 0.24, "hydrostatic_bulk_modulus_GPa": 77.1}, "ground_state": {"method": "r²SCAN+U", "program": "dft", "energy_above_hull_meV_per_atom": 31, "band_gap_eV": 0.76, "magnetic_order": "ferromagnetic"}, "notes_on_the_results": {"notes": ["With 2% less and more volume (steps of 0.02 in ln V), and the shape and atoms relaxed, in the same magnetic order, the pressure changes by +1.61 and −1.47 GPa, which is a bulk modulus of 77.1 GPa. Each 1% of volume changes a by 0.40%, b by 0.37% and c by 0.23%, and the angles too.", "The r²SCAN+U gap changes by +87 meV when squeezed and by −99 meV when stretched. Those make no single slope. The squeezed side alone gives a dE/d ln V of −4.35 eV and the stretched side −4.95, and neither counts as a result.", "The least direct gap changes by +64 meV when squeezed and by −90 meV when stretched. Those make no single slope. The squeezed side alone gives a dE/d ln V of −3.18 eV and the stretched side −4.52, and neither counts as a result.", "The integral of the spin density's size, which is 0.48 μB per atom, changes by −0.44% when squeezed and by +0.51% when stretched, so d ln m/d ln V is 0.24. The net moment doesn't change."]}, "run_times": {"this_property": ["r²SCAN+U relaxation in a fixed cell, 9 runs (14 atoms, 280 k-points, spin-polarised): from 18 s (1 step) to 45 s (5 steps) on 16 vCPUs (AMD EPYC), summing to 5.6 min.", "r²SCAN+U single point with band energies, 3 runs (14 atoms, 280 k-points, bands at 120 k-points, spin-polarised): 19 to 27 s each on 16 vCPUs (AMD EPYC), summing to 68 s.", "Together these used 1.8 vCPU-hours."]}}